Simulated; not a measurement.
{"reaction": "Ga(acac) + H2O → Ga(OH) + Hacac", "what": "Exchange of acac in (acetylacetonato)gallium with H2O, in the gas", "ligands": {"acac": "acetylacetonato", "OH": "hydroxo"}, "about": "Each species is calculated as one uncharged molecule in vacuum, in its lowest form found, whatever its form in a real solid, liquid or vapour. Molecules are chosen to fill series, and some have never been made.", "series": ["Exchange of acac in M(acac) with H2O, in the gas", "Exchange of X in GaX with H2O, in the gas"], "method": {"program": "The DFT code, in Gaussian basis sets, with all electrons and scalar relativity (X2C).", "structures": "Shapes, conformers and spins were searched with the learned potential OrbMol-v2. The lowest few of each spin were then relaxed in PBE0-D3(BJ), which also gave the harmonic vibrations. That used x2c-TZVPPall on C and H, and the energies' basis on other atoms.", "energies": "Single points on those structures, each with a search for lower electronic states, in x2c-TZVPPall (quadruple zeta from K on) with added diffuse functions, and with no counterpoise correction. Open shells are unrestricted, and so is a singlet where that lowers it. Each species has the spin that is lowest in ωB97M-V, which is the main method. ωB97M(2) is a double hybrid.", "CCSD(T)": "On restricted Hartree–Fock orbitals, in x2c-TZVPPall, plus MP2's change on going to x2c-QZVPPall with added diffuse functions. Hf to Hg instead have cc-pwCVTZ-PP and cc-pwCVQZ-PP, with core potentials. The valence is correlated, with any shells just under it, and the rest is frozen. It isn't extrapolated to a complete basis.", "thermal_terms": "An ideal gas at 1 bar, of rigid rotors with PBE0-D3(BJ)'s unscaled harmonic vibrations. The entropy of modes under about 100 cm⁻¹ is damped by Grimme's formula. Only one conformer counts, so entropies and free energies of floppy molecules are rough. All the methods share these terms, and the spin–orbit shift.", "charges_and_bond_orders": "Intrinsic charges and spin populations come from the DFT code's own form of intrinsic atomic orbitals, and bond orders are Wiberg–Mayer indices in similar orbitals.", "spin_orbit_coupling": "Only degenerate radicals' first-order lowering is counted, from their PBE0 orbitals, or for a free atom from the DFT code's built-in PBE atom."}, "check_against_measurements": "This reaction counts as unchecked, as the check had too few cases like it. On 30 measured exchange enthalpies (nearly all the mean, per ligand, of replacing all of a centre's halides, methyls or hydrides with HF or water), ωB97M-V is off by a mean of 5 kJ/mol (11%), and passes the marks that were set beforehand.", "check_of_the_search": "Of 139 random reactions that were searched again, with 2.5 times the effort and other random starts, 0 of 263 species and 2 of 32 saddles came out over 4 kJ/mol lower. The largest fall in a barrier was 41 kJ/mol (13%). The reaction enthalpies moved by a mean of 0.1 kJ/mol (0.04%). That leaves out 1 whose repeat hadn't ended.", "products_less_reactants": {"enthalpy_at_298_K_kJ_per_mol": {"ωB97M-V": 52.7, "PBE0-D3(BJ)": 51.3, "r²SCAN-D4": 52.5, "ωB97M(2)": 52.9, "CCSD(T)": 53.5}, "agreement": "The 5 values agree on its sign. They span 2 kJ/mol, or 4% of ωB97M-V's.", "its_parts_kJ_per_mol": {"ωB97M-V electronic energy": 54.0, "spin–orbit shift": 0.0, "PBE0-D3(BJ) zero-point energy": 1.9, "heating to 298 K": -3.2}, "PBE0-D3(BJ)_entropy_at_298_K_J_per_mol_K": 28, "ωB97M-V_Gibbs_energy_at_1_bar_kJ_per_mol": {"298 K": 44, "500 K": 38, "700 K": 33}, "D3(BJ)_dispersion's_part_of_PBE0's_value_kJ_per_mol": 4.1}, "barrier": {"path": "One step, in the reactant's spin, in which one molecule of the co-reactant binds to the centre, and passes a hydrogen to the leaving ligand's donor atom. No other mechanism was searched, and one may be faster. Any complex of the two reactants isn't calculated here. Where a Lewis acid meets a base such as NH3 or H2O, the barrier from their complex can be higher by 100 kJ/mol or more.", "search": "It's the lowest found in 16 tries with the learned potential OrbMol-v2, refined in ωB97M-V. Only the potential's own saddle, which lies close by, was followed downhill to both sides.", "check_against_measurements": "This kind of step is unchecked, as the check had no such case. A check on 9 measured activation energies (of β-hydride elimination from alkyls of B, Al and Ga, and of the decay of SiH4, Si2H6 and GeH4) missed its marks, as only 5 gave a saddle in PBE0. With ωB97M-V added for such saddles, 9 of the same cases give one, and ωB97M-V is off by a mean of 10 kJ/mol (6.3%), and most on Si2H6, whose saddle lies under its products. Its changes between like molecules are 83% off, and too few are clear for a verdict.", "notes": ["PBE0-D3(BJ) gave no saddle here that could be followed down to both sides, so for this barrier the structures and vibrations of the saddle and the reactants are ωB97M-V's.", "In enthalpy the saddle lies below the separate products, so parting those takes more than this barrier."], "from_the_separate_reactants_to_the_saddle_without_tunnelling": {"enthalpy_at_298_K_kJ_per_mol": {"ωB97M-V": 15.4, "PBE0-D3(BJ)": 8.2, "r²SCAN-D4": 2.8, "ωB97M(2)": 19.3, "CCSD(T)": 20.9}, "agreement": "The 5 values leave its sign open, as at least one is within 4 kJ/mol of zero. They span 18 kJ/mol, or 118% of ωB97M-V's.", "its_parts_kJ_per_mol": {"ωB97M-V electronic energy": 21.9, "spin–orbit shift": 0.0, "ωB97M-V zero-point energy": -2.0, "heating to 298 K": -4.6}, "ωB97M-V_entropy_at_298_K_J_per_mol_K": -138, "ωB97M-V_Gibbs_energy_at_1_bar_kJ_per_mol": {"298 K": 56, "500 K": 86, "700 K": 116}, "D3(BJ)_dispersion's_part_of_PBE0's_value_kJ_per_mol": -5.5}, "saddle_in_ωB97M-V_with_PBE0's_charges_and_orders": {"imaginary_wavenumber_cm⁻¹": 543, "breaking": [{"bond": "O–H", "length_Å": 1.254, "order": 0.38}, {"bond": "Ga–O", "length_Å": 3.698, "order": 0.0}], "forming": [{"bond": "O–H", "length_Å": 1.148, "order": 0.46}, {"bond": "Ga–O", "length_Å": 1.978, "order": 0.59}], "moving_hydrogen's_intrinsic_charge_e": 0.38, "centre's_intrinsic_charge_e": 0.43, "atoms_Å": "Ga 0.000 0.000 0.000; C 1.674 1.435 -5.358; C 1.443 0.889 -3.979; O 0.685 1.618 -3.254; C 2.043 -0.315 -3.618; C 1.730 -1.120 -2.509; C 2.516 -2.390 -2.306; O 0.800 -0.904 -1.686; H 2.108 2.432 -5.281; H 2.318 0.797 -5.955; H 0.709 1.541 -5.853; H 2.760 -0.718 -4.317; H 1.826 -3.234 -2.291; H 2.994 -2.347 -1.328; H 3.272 -2.547 -3.070; O 0.796 1.594 -0.858; H 0.738 1.539 -2.110; H 0.605 2.470 -0.516"}}, "rates": {"method": "Transition-state theory for this one path, with no tunnelling or recrossing, for a free precursor molecule in 100 Pa of the co-reactant. It's capped where the step or its reverse would outrun the collisions of hard spheres 5 Å across. Where the two bind by over about 90 kJ/mol, most of the precursor can be held as their complex, and reacts more slowly than this. It's the forward rate alone, in the high-pressure limit, so a small molecule at a reactor's pressure can be far slower, and a surface far faster. The rates aren't checked against measurements, and an error of 10 kJ/mol changes one 8-fold at 300 °C. The methods share their entropies, whose error can be tenfold too, and isn't in the spread.", "200 °C": {"log10_of_the_rate_per_s": {"ωB97M-V": 0.9, "PBE0-D3(BJ)": 1.7, "r²SCAN-D4": 2.3, "ωB97M(2)": 0.5, "CCSD(T)": 0.3}, "spread_across_methods_in_powers_of_ten": 2.0, "in_ωB97M-V": {"set_by": "the saddle", "ΔH_kJ_per_mol": 15, "log10_of_the_prefactor_of_exp(−ΔH/RT)_per_s": 2.6}}, "300 °C": {"log10_of_the_rate_per_s": {"ωB97M-V": 1.2, "PBE0-D3(BJ)": 1.9, "r²SCAN-D4": 2.4, "ωB97M(2)": 0.8, "CCSD(T)": 0.7}, "spread_across_methods_in_powers_of_ten": 1.7, "in_ωB97M-V": {"set_by": "the saddle", "ΔH_kJ_per_mol": 16, "log10_of_the_prefactor_of_exp(−ΔH/RT)_per_s": 2.6}}, "400 °C": {"log10_of_the_rate_per_s": {"ωB97M-V": 1.4, "PBE0-D3(BJ)": 2.0, "r²SCAN-D4": 2.4, "ωB97M(2)": 1.1, "CCSD(T)": 1.0}, "spread_across_methods_in_powers_of_ten": 1.4, "in_ωB97M-V": {"set_by": "the saddle", "ΔH_kJ_per_mol": 17, "log10_of_the_prefactor_of_exp(−ΔH/RT)_per_s": 2.7}}}, "species": [{"species": "Ga(acac)", "name": "(acetylacetonato)gallium", "formula": "C5H7GaO2", "spin": "singlet", "spins_tried": ["singlet", "triplet"], "starts_relaxed": {"by the learned potential": 30, "by DFT, until clearly higher": 2}, "in_PBE0-D3(BJ)": {"bonds_to_the_centre": [{"ligand": "acac", "count": 1, "binds": "by 2 of its 2 possible donor atoms", "distances_Å": {"Ga–O": [2.034, 2.034]}, "sum_of_those_bonds'_orders": 1.01, "ligand's_intrinsic_charge_e": -0.42}], "angles_degrees": {"O–Ga–O": [86]}, "centre's_charge_e": {"intrinsic": 0.42, "Bader": 0.74}, "dipole_moment_D": 3.03, "highest_filled_level_eV": -6.5, "orbital_gap_eV": 5.07, "zero_point_energy_kJ_per_mol": 294.2, "entropy_at_298_K_J_per_mol_K": 397, "strongest_harmonic_infrared_bands_[cm⁻¹,km/mol]": [[1043, 62], [1428, 250], [1473, 80], [1582, 488], [1643, 591]], "atoms_Å": "Ga 0.000 0.000 0.000; C 2.039 1.082 -3.677; C 1.725 0.285 -2.448; O 0.777 0.731 -1.732; C 2.468 -0.864 -2.168; C 2.263 -1.679 -1.054; C 3.126 -2.888 -0.859; O 1.383 -1.483 -0.161; H 2.292 2.103 -3.384; H 2.857 0.657 -4.255; H 1.144 1.142 -4.301; H 3.251 -1.139 -2.858; H 2.491 -3.775 -0.818; H 3.631 -2.813 0.106; H 3.865 -3.007 -1.649"}}, {"species": "H2O", "name": "water", "formula": "H2O", "smiles": "O", "spin": "singlet"}, {"species": "Ga(OH)", "name": "hydroxogallium", "formula": "HGaO", "spin": "singlet", "spins_tried": ["singlet", "triplet"], "starts_relaxed": {"by the learned potential": 14, "by DFT, until clearly higher": 6}, "in_PBE0-D3(BJ)": {"bonds_to_the_centre": [{"ligand": "OH", "count": 1, "distances_Å": {"Ga–O": 1.805}, "bond_order": 0.97, "relaxed_force_constant_N_per_m": 294, "ligand's_intrinsic_charge_e": -0.48}], "centre's_charge_e": {"intrinsic": 0.48, "Bader": 0.7}, "dipole_moment_D": 1.39, "highest_filled_level_eV": -7.16, "orbital_gap_eV": 5.98, "zero_point_energy_kJ_per_mol": 30.0, "entropy_at_298_K_J_per_mol_K": 247, "strongest_harmonic_infrared_bands_[cm⁻¹,km/mol]": [[463, 93], [633, 120], [3922, 51]], "atoms_Å": "Ga 0.000 0.000 0.000; O -0.190 -1.618 -0.779; H 0.450 -2.329 -0.811"}}, {"species": "Hacac", "name": "acetylacetone (enol)", "formula": "C5H8O2", "smiles": "CC(=O)/C=C(/C)O", "spin": "singlet"}], "run_times": ["search over shapes, conformers and spins, with the learned potential OrbMol-v2, 4 runs (3 to 15 atoms): 12 to 104 s each on 4 vCPUs (AMD EPYC).", "PBE0-D3(BJ) relaxations and vibrations, in the DFT code (15 atoms): 188 s on 8 vCPUs (AMD EPYC).", "single points in four functionals, with PBE0's charges and bond orders, in the DFT code, 3 runs (15 to 18 atoms): 76 to 153 s each on 8 vCPUs (AMD EPYC).", "PBE0-D3(BJ) relaxations and vibrations, in the DFT code, 3 runs (3 to 15 atoms): 7 to 70 s each on 4 vCPUs (AMD EPYC).", "single points in four functionals, with PBE0's charges and bond orders, in the DFT code, 4 runs (3 to 15 atoms): 9 to 66 s each on 4 vCPUs (AMD EPYC).", "CCSD(T) in a triple-zeta basis, and MP2 in a quadruple-zeta one, in the DFT code, 4 runs (15 to 18 atoms): 54 to 526 s each on 16 vCPUs (AMD EPYC).", "CCSD(T) in a triple-zeta basis, and MP2 in a quadruple-zeta one, in the DFT code, 3 runs (3 atoms): 3 to 7 s each on 4 vCPUs (AMD EPYC).", "search for the saddle point, with the learned potential OrbMol-v2 (18 atoms): 212 s on 4 vCPUs (AMD EPYC).", "PBE0-D3(BJ) saddle search and vibrations, in the DFT code (18 atoms): 514 s on 8 vCPUs (AMD EPYC).", "ωB97M-V saddle search, relaxations and vibrations, in the DFT code (18 atoms): 297 s on 16 vCPUs (AMD EPYC)."]}